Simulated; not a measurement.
{"formula": "Rh2Zn5", "space_group": "R-3m", "property": "optical response and colour of a metal", "method": {"name": "r²SCAN", "program": "dft", "known_error": "In our tests on 21 metals, its reflectance near 633 nm missed the measured one by 4 percentage points in the median, but by 19 to 28 in copper, TiN and AuAl₂, and in an earlier test by 38 in VN."}, "notes": ["The spectrum is that of independent particles, without local fields or spin–orbit coupling. The free electrons' damping isn't calculated, but taken as 0.1 eV. The transitions between bands are smeared by 0.1 eV, and their lifetimes, which would smooth peaks and dips, are left out.", "A reflectance is a flat surface's at normal incidence, and the colour is that of its mirror reflection in daylight. They and ε are means over polarisations. The film is free-standing and has that mean ε, and the sunlight is AM1.5G. The sphere is far smaller than the wavelength, and a value for a range is a mean over photon energy.", "The lowest plasmon is taken as the first energy at which ε₁ rises through zero with an ε₂ under 2, or under 5 if that zero is sharp. The strongest peak of energy loss can lie far higher. Over 8 eV ε₁ often grazes zero, so the plasmon can be many eV wide, and another zero could have counted. Its energy hasn't been tested against measurement."], "values": {"unscreened_plasma_energy_of_free_electrons_eV": 5.61, "least_unscreened_plasma_energy_over_polarisations_eV": 4.53, "polarisation_of_plasmon_and_onset": "across c", "lowest_plasmon_eV": 13.88, "interband_onset_eV": null, "reflectance_percent": {"450 nm": 44, "550 nm": 52, "633 nm": 58, "650 nm": 59}, "permittivity_at_633_nm": {"ε1": -5.8, "ε2": 15}, "interband_ε2": {"0.5 eV": 17, "0.75 eV": 27, "1 eV": 27, "1.25 eV": 24, "1.5 eV": 22, "2 eV": 14, "3 eV": 11, "5 eV": 9.3}, "plasmonic_quality_−ε1/ε2_at_633_nm": 0.38, "colour_CIELAB": {"L*": 78, "a*": 0, "b*": 8, "C*": 8}, "sunlight_absorbed_by_an_opaque_piece_percent": 41, "daylight_through_a_10_nm_film_percent": 32, "width_of_hyperbolic_range_eV": 0.0, "absorption_of_a_small_sphere_in_water_um2_per_um3": {"400 to 700 nm": 20, "700 to 1350 nm": 5.6}, "mean_interband_ε2_from_800_to_2500_nm": 25}, "structure": {"cell": {"a": 4.21, "c": 18.726}, "sites": [["Rh", "6c", 0, 0, 0.2783], ["Zn", "3a", 0, 0, 0], ["Zn", "6c", 0, 0, 0.1387], ["Zn", "6c", 0, 0, 0.4184]], "relaxed_in": "r²SCAN", "starting_structure": "a calculated one from the Alexandria database"}, "ground_state": {"method": "r²SCAN", "program": "dft", "energy_above_hull_meV_per_atom": 49, "magnetic_order": "none"}, "notes_on_the_results": {"notes": ["The free electrons' plasma energy is 5.61 eV (6.1 across c and 4.5 along c). The plasmon is given for light polarised across c, where the crystal conducts best. That polarisation's ε₁ first rises through zero at 3.47 eV, but with an ε₂ of 9.1 that is too damped to count as a plasmon. The lowest zero that is sharp, or has little loss, is the plasmon at 13.88 eV.", "Up to 8 eV, the mean ε₂ of the transitions between bands has local peaks of 27 at 1.0 eV and 14 at 4.4 eV. For light polarised across c, the ε₂ of the transitions between bands is already over 1 at 0.3 eV, the lowest energy that is looked at, so no onset is given. A clear window, in which it stays under 1 just above the plasmon, is looked for only where the plasmon lies under 5 eV.", "At 633 nm, by axis, ε is −8.1 + 17i across c and −1.2 + 13i along c. Depending on the polarisation, it reflects 62% across c and 48% along c, a contrast of 14 points.", "Between 0.5 and 5 eV, a small sphere of it in water absorbs with its most prominent peak at 3.72 eV, where its cross-section for each volume is 35 μm² per μm³ and ε is 0.33 + 8.2i for the polarisation that absorbs most. By 5 eV that cross-section has risen further, to 57. The sphere's plasmon needs ε₁ near −3.5 and a small ε₂.", "From 2.03 eV to 3.46 eV, ε₁ is negative for one polarisation and positive for another, and that is the widest of several such stretches. But to count as hyperbolic it has to be larger in size than ε₂ in both, and no such range is 0.05 eV wide. Within that stretch it comes nearest at 2.20 eV, where ε is −5.9 + 13i across c and 4.6 + 12i along c.", "The remaining notes are on the crystal's structure and ground state.", "The crystal's relaxation began in space group C2/c with 14 atoms in the primitive cell, and ended within 0.03 Å of the higher symmetry of space group R-3m.", "The crystal lies 49 meV per atom above another structure of this formula, one built by analogy with a form of Rh₂Cd₅, in space group Pbam."]}, "run_times": {"this_property": ["r²SCAN single point with independent-particle optics (7 atoms, 700 k-points, 89 bands, k·p interpolation between the k-points): 88 s on 4 vCPUs (Intel Xeon)."]}}